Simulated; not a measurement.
{"formula": "NaLiIrF6", "space_group": "P-31c", "property": "refractive index and optical absorption", "method": {"name": "r²SCAN by independent particles, moved to HSE06's gap, without excitons, local fields, phonons or spin–orbit coupling", "program": "dft", "known_error": "We have no test on magnets, and in our tests on 54 other crystals with direct gaps over 1.2 eV, it missed the refractive index measured below the gap by 3% on average."}, "notes": ["Spin–orbit coupling, which is left out, may change the gap and this spectrum.", "The onsets share the error of HSE06's gap. In our one test on a magnet of a 4d or 5d metal HSE06's gap was about 2 eV wider than the measured one, and in 44 magnetic insulators of 3d metals it missed by 0.7 eV on average.", "The remaining notes are on the crystal's structure and ground state.", "The magnetic orders were compared without spin–orbit coupling, which is strong on Ir, and can change which is lowest.", "r²SCAN can choose the wrong magnetic order, or give one to a crystal that really has none."], "caution": "Some of these results are doubtful; see the notes after them.", "values": {"refractive_index_at_long_wavelengths": 1.56, "electronic_permittivity": 2.45, "refractive_index_at_589_nm": 1.64, "refractive_index_at_589_nm_by_polarisation": {"across c": 1.65, "along c": 1.61}, "birefringence_at_long_wavelengths": 0.042, "birefringence_at_589_nm": 0.036, "abbe_number": null, "onset_of_direct_absorption_at_1_per_μm_eV": 2.19, "onset_above_band_gap_eV": 0.08, "onset_of_direct_absorption_at_10_per_μm_eV": 5.43, "direct_absorption_at_589_nm_per_μm": 0, "efficiency_of_an_ideal_solar_cell_0.5_μm_thick_by_direct_absorption_percent": 5.9}, "structure": {"cell": {"a": 5.189, "c": 9.748}, "sites": [["Na", "2b", 0, 0, 0], ["Li", "2c", "1/3", "2/3", 0.25], ["Ir", "2d", "2/3", "1/3", 0.25], ["F", "12i", 0.013, 0.3589, 0.6409]], "relaxed_in": "r²SCAN", "starting_structure": "a calculated one from the Alexandria database"}, "ground_state": {"method": "r²SCAN", "program": "dft", "energy_above_hull_meV_per_atom": 11, "magnetic_order": "ferromagnetic", "kind_of_order_is_decided_in_this_method": false}, "notes_on_the_results": {"notes": ["Every transition is moved up by 1.62 eV, which makes the least direct gap 2.16 eV, as in HSE06. The band gap in HSE06 is 2.11 eV, and without phonons nothing is absorbed between the two.", "The transition across r²SCAN's least direct gap, at Γ, is forbidden or nearly so: its Kane energy 2|p|²/m is under 0.01 eV. No transition at that point up to 3.0 eV higher has a mean Kane energy of 1 eV.", "The polarisations' onsets lie close together: their spread, from where one reaches 1 per μm to where all do, is 0.01 eV.", "Up to 9 eV, the mean ε₂, smoothed by 0.1 eV, has peaks of 0.36 at 2.3 eV, 1.8 at 6.0 eV and 0.18 at 7.2 eV.", "The mean index doesn't rise from 656 nm to 486, where it is 1.60 and 1.54, so it has no Abbe number.", "Sunlight (AM1.5G) offers 12.3 mA/cm² above the band gap of 2.11 eV, of which a film 500 nm thick on a mirror, with no reflection at its front, absorbs 3.6 by direct transitions. With only the radiative loss of a perfect absorber with that gap, a film's efficiency would be 5.9%. That is as uncertain as the absorption near the edge.", "The shift exceeds the gap that it corrects, so the strength of the absorption near the edge is uncertain. Where that absorption is strong, the index is uncertain too, even at long wavelengths. In a magnet one shift for all transitions is crude, and those within an ion's own shell, which colour many such crystals, are missing. If p, d or f levels of Ir form a band edge, spin–orbit coupling mixes them, which can brighten a weak or forbidden transition, though not one that parity forbids.", "The remaining notes are on the crystal's structure and ground state.", "The magnetic order is undecided, since the lowest states are too close to rank with confidence.", "Without a U, the gap in r²SCAN of a compound with moments on an open d shell can be several times too narrow.", "Spin–orbit coupling takes the ground state's largest spin moment from 0.52 to 0.30 μB."]}, "run_times": {"this_property": ["HSE06 single point with band energies (18 atoms, 48 k-points, bands at 2 k-points, spin-polarised): 29 s on 16 vCPUs (AMD EPYC).", "r²SCAN single point with independent-particle optics (18 atoms, 196 k-points, 133 bands, k·p interpolation between the k-points, spin-polarised): 32 s on 16 vCPUs (Intel Xeon).", "r²SCAN single point with independent-particle optics (18 atoms, 196 k-points, 1 k-point for the optics, 34 empty bands, spin-polarised): 26 s on 16 vCPUs (Intel Xeon).", "Together these used 23 vCPU-minutes."]}}